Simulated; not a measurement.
{"formula": "Ca2PtO4", "space_group": "Pbam", "property": "surface energy and band edges", "of": {"face": "(1 1 0)", "termination": "Ca, with O at 0.29 Å beneath it as cut"}, "method": {"name": "r²SCAN on a slab, with HSE06 for the band edges that are marked so", "program": "dft", "known_error": "In our tests on ten faces, ionisation energies were on average 0.4 eV off in HSE06 and 0.8 in r²SCAN, and up to 1.1 and 1.7 too low (MgO), and seven faces' affinities 0.3 and 0.4 eV off on average, and up to 0.9 and 1.2; the surface energy is untested."}, "notes": ["The band edges are the crystal's own, and leave out the face's states in the gap.", "The cut breaks 22.4 Ca–O (2.30 to 2.51 Å) bonds per nm², for the two new faces together.", "The slab is bare and stoichiometric. A learned potential (PET-OMat) chose its cut and starting positions, from which r²SCAN relaxed it, with its middle held. A reconstruction may have been missed.", "The values leave out spin–orbit coupling.", "The remaining notes are on the crystal's structure and ground state.", "In our tests on compounds of Rh, Ir, Pd, Pt or Au with oxygen or a halogen, the gap in r²SCAN was typically 30 to 50% narrower than HSE06's, which may itself be too wide."], "values": {"surface_energy_J_per_m2": 1.59, "ionisation_energy_eV": 3.1, "electron_affinity_eV": 1.69, "ionisation_energy_hse06_eV": 3.95, "electron_affinity_hse06_eV": 1.14, "gap_at_face_eV": 0.96, "filled_surface_states_above_valence_top_eV": 0.31, "empty_surface_states_below_conduction_bottom_eV": 0.14, "tensile_surface_stress_averaged_over_directions_N_per_m": 0.3, "outer_atoms_move_out_from_slab_middle_A": {"Ca": -0.28}}, "structure": {"cell": {"a": 5.736, "b": 9.49, "c": 3.226}, "sites": [["Ca", "4g", 0.0781, 0.3154, 0], ["Pt", "2b", 0, 0, 0.5], ["O", "4g", 0.2127, 0.048, 0], ["O", "4h", 0.137, 0.8026, 0.5]], "relaxed_in": "r²SCAN", "starting_structure": "a calculated one from the Open Quantum Materials Database", "slab": {"atoms": 70, "thickness_A": 24.5, "surface_cell": {"a": 3.23, "b": 11.09, "gamma": 90.0}}}, "ground_state": {"method": "r²SCAN", "program": "dft", "energy_above_hull_meV_per_atom": 0, "magnetic_order": "none"}, "run_times": {"this_property": ["The learned potential PET-OMat, first guess at the structure, which DFT may not use (14 atoms): 10 s on 4 vCPUs (AMD EPYC).", "The learned potential PET-OMat, screening and relaxations of candidate slabs, 3 runs (at most 128 atoms): from 81 s (1 face) to 5.2 min (13 faces) on 16 vCPUs, summing to 8.2 min.", "r²SCAN single point, 5 runs (cell with vacuum): from 21 s (42 atoms, 27 k-points) to 43 s (70 atoms, 27 k-points) on 16 vCPUs, summing to 2.4 min.", "r²SCAN single point, 8 runs: from 10 s (14 atoms, 84 k-points) to 52 s (28 atoms, 12 k-points, cell with vacuum) on 4 vCPUs (Intel Xeon), summing to 4.4 min.", "r²SCAN relaxation in a fixed cell, 6 runs (cell with vacuum): from 9 s (28 atoms, 15 k-points, 5 steps) to 36 s (70 atoms, 14 k-points, 4 steps) on 16 vCPUs, summing to 2.5 min.", "r²SCAN single point with band energies, 3 runs (cell with vacuum): from 51 s (42 atoms, 27 k-points, bands at 23 k-points) to 66 s (42 atoms, 28 k-points, bands at 37 k-points) on 16 vCPUs (AMD EPYC), summing to 3.0 min.", "r²SCAN single point with band energies, 2 runs (14 atoms, bands at 1 k-point): 11 s (48 k-points) and 12 s (135 k-points) on 4 vCPUs (Intel Xeon).", "HSE06 single point with band energies (14 atoms, 135 k-points, bands at 4 k-points): 21 s on 16 vCPUs (AMD EPYC).", "HSE06 single point, 3 runs (cell with vacuum): from 32 s (28 atoms, 12 k-points) to 66 s (42 atoms, 10 k-points) on 16 vCPUs (AMD EPYC), summing to 2.4 min.", "Together these used 5.4 vCPU-hours.", "These runs were for 3 cuts of its faces together."]}}